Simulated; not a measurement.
{"formula": "Ag5InF8", "space_group": "I-4", "property": "refractive index and optical absorption", "method": {"name": "r²SCAN by independent particles, moved to HSE06's gap, without excitons, local fields, phonons or spin–orbit coupling", "program": "dft", "known_error": "In our tests on 54 crystals with direct gaps over 1.2 eV, it missed the refractive index measured below the gap by 3% on average, while Abbe numbers were about a quarter too high, and absorption near the edge was often only half the measured."}, "notes": ["The onsets share the error of HSE06's gap. In our tests on 80 compounds of Cu or Ag, HSE06 missed the measured gap by 0.35 eV on average, and was usually too narrow.", "The remaining notes are on the crystal's structure and ground state.", "r²SCAN puts Cu's and Ag's filled d levels too high, so such a compound's gap is typically 1 to 2 eV too narrow, and can close."], "caution": "Some of these results are doubtful; see the notes after them.", "values": {"refractive_index_at_long_wavelengths": 1.83, "electronic_permittivity": 3.36, "refractive_index_at_589_nm": 1.9, "refractive_index_at_589_nm_by_polarisation": {"across c": 1.91, "along c": 1.89}, "birefringence_at_long_wavelengths": 0.003, "birefringence_at_589_nm": 0.022, "abbe_number": null, "onset_of_direct_absorption_at_1_per_μm_eV": 2.61, "onset_above_band_gap_eV": 0.73, "onset_of_direct_absorption_at_10_per_μm_eV": 4.76, "direct_absorption_at_589_nm_per_μm": 0.096, "efficiency_of_an_ideal_solar_cell_0.5_μm_thick_by_direct_absorption_percent": 9.9}, "structure": {"cell": {"a": 7.119, "c": 7.281}, "sites": [["Ag", "2a", 0, 0, 0], ["Ag", "8g", 0.0956, 0.2536, 0.6638], ["In", "2c", 0, 0.5, 0.25], ["F", "8g", 0.0533, 0.3268, 0.995], ["F", "8g", 0.0703, 0.2185, 0.3309]], "relaxed_in": "r²SCAN", "starting_structure": "a guess, made by putting other elements into another crystal's structure, and relaxing or resizing it with learned potentials"}, "ground_state": {"method": "r²SCAN", "program": "dft", "energy_above_hull_meV_per_atom": 14, "magnetic_order": "none"}, "notes_on_the_results": {"notes": ["Every transition is moved up by 1.35 eV, which makes the least direct gap 2.06 eV, as in HSE06. The band gap in HSE06 is 1.88 eV, and without phonons nothing is absorbed between the two.", "The transition across r²SCAN's least direct gap, at Γ, is forbidden or nearly so: its Kane energy 2|p|²/m is under 0.01 eV. The first transition at that point whose mean Kane energy is 1 eV or more lies 3.02 eV higher.", "Direct absorption that is under 1 per μm, but can still matter in a thick piece, begins at the least direct gap of 2.06 eV.", "Some polarisation reaches 1 per μm at 2.52 eV, and at 2.87 eV all of them do, a spread of 0.36 eV. By axis, it is first reached at 2.52 eV across c and 2.87 eV along c.", "Up to 9 eV, the mean ε₂, smoothed by 0.1 eV, has a peak of 1.9 at 7.0 eV.", "Light of 589 nm lies above the direct gap, so the index there is the real part of a complex one, which we haven't tested and which can change fast with the wavelength. The mean index rises by 0.0546 from 656 to 486 nm, for an Abbe number of 16.5, which doesn't count, since the crystal absorbs at or near those wavelengths.", "Sunlight (AM1.5G) offers 17.5 mA/cm² above the band gap of 1.88 eV, of which a film 500 nm thick on a mirror, with no reflection at its front, absorbs 6.9 by direct transitions. With only the radiative loss of a perfect absorber with that gap, a film's efficiency would be 9.9%. That is as uncertain as the absorption near the edge.", "The shift exceeds the gap that it corrects, so the strength of the absorption near the edge is uncertain.", "The remaining notes are on the crystal's structure and ground state.", "Learned potentials relaxed some other structures of this formula and put them higher, and DFT didn't calculate them, so one may still be lower."]}, "run_times": {"this_property": ["HSE06 single point with band energies (14 atoms, 108 k-points, bands at 2 k-points): 40 s on 16 vCPUs (AMD EPYC).", "r²SCAN single point with independent-particle optics (14 atoms, 192 k-points, 48-point k-mesh for the optics, 123 bands, k·p interpolation between the k-points): 53 s on 4 vCPUs (AMD EPYC).", "r²SCAN single point with independent-particle optics (14 atoms, 192 k-points, 1 k-point for the optics, 19 empty bands): 24 s on 4 vCPUs (AMD EPYC).", "Together these used 16 vCPU-minutes."]}}